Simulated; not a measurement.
{"formula": "ZrNb", "space_group": "Pmmn", "property": "plasma frequency and Fermi velocity", "method": {"name": "r²SCAN", "program": "The DFT code and BoltzTraP2 26.3.1", "known_error": "In our tests on 28 metals, its plasma frequencies missed the measured ones by 13% in the median and were mostly too high, most of all in the magnets Fe and FeSn, at 1.7 and 2.6 times the measured."}, "notes": ["BoltzTraP2 interpolated the bands from 1450 irreducible k-points. The sums over the Fermi surface are at 300 K, without spin–orbit coupling. The plasma frequency is Drude's, unscreened. All electrons are taken to have one mean free path λ, which isn't calculated. Correlations that make electrons heavier are left out."], "caution": "The crystal's structure or ground state is in some doubt; see the notes after the results.", "values": {"plasma_frequency_eV": 4.51, "rms_fermi_velocity_1e5_m_per_s": 3.47, "resistivity_times_mean_free_path_1e-16_ohm_m2": 9.23, "lowest_plasma_frequency_eV": 3.59, "highest_plasma_frequency_eV": 5.4, "resistivity_times_mean_free_path_along_best_axis_1e-16_ohm_m2": 6.39, "resistivity_times_mean_free_path_along_worst_axis_1e-16_ohm_m2": 15.2}, "structure": {"origin_choice": 2, "cell": {"a": 3.414, "b": 4.968, "c": 9.727}, "sites": [["Zr", "2a", 0.25, 0.25, 0.0332], ["Zr", "2b", 0.25, 0.75, 0.2576], ["Nb", "2a", 0.25, 0.25, 0.4944], ["Nb", "2b", 0.25, 0.75, 0.716]], "relaxed_in": "r²SCAN", "starting_structure": "a calculated one from the Open Quantum Materials Database"}, "ground_state": {"method": "r²SCAN", "program": "dft", "energy_above_hull_meV_per_atom": 65, "magnetic_order": "none"}, "notes_on_the_results": {"notes": ["The plasma frequency is 5.40 eV along a, 4.35 along b and 3.59 along c, with a root mean square of 4.51. On their own k-mesh, these sums have 1.33 states per eV and atom at the Fermi level.", "The resistivity times λ is 6.39 × 10⁻¹⁶ Ω m² along a, 9.73 along b and 15.2 along c, with a harmonic mean of 9.23.", "The remaining notes are on the crystal's structure and ground state.", "Another structure of this formula, one from Alexandria in space group P4/nmm, lies 10 meV per atom below the crystal."]}, "run_times": {"this_property": ["r²SCAN single point with band energies (8 atoms, 270 k-points, bands at 90 k-points): 18 s on 4 vCPUs (AMD EPYC).", "r²SCAN single point with band energies, 6 runs (8 atoms, 270 k-points): from 6 s (bands at 225 k-points) to 17 s (bands at 1,450 k-points) on 16 vCPUs, summing to 66 s.", "BoltzTraP2, band interpolation and Boltzmann transport, 4 runs (8 atoms): from 3 s (11 bands, 90 irreducible k-points) to 15 s (12 bands, 1,450 irreducible k-points) on 4 vCPUs (AMD EPYC), summing to 27 s.", "Together these used 21 vCPU-minutes."]}}